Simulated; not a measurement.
{"formula": "NdPd2Si2", "space_group": "I4/mmm", "property": "surface energy and work function", "of": {"face": "(0 0 1)", "terminations": ["Nd, with Si at 1.19 Å beneath it as cut", "Si, with 2 Pd at 1.29 Å beneath it as cut"]}, "method": {"name": "r²SCAN on a slab", "program": "our DFT code", "known_error": "In our r²SCAN tests, work functions were 0.2 eV too low on average and up to 0.7 (37 faces of 16 crystals), and five elements' mean surface energies within 21% of measurement; compounds' are untested."}, "notes": ["The surface stress is rough: in our test on one face of a metal, it went from 0.8 to 1.9 N/m with the mesh and the thickness.", "The cut breaks 22.4 Nd–Pd (3.26 Å), 22.4 Nd–Si (3.21 Å) and 5.6 Si–Si (2.38 Å) bonds per nm², for the two new faces together.", "The slab's two sides differ, so its energy and stress are their means, and any pair of numbers is in the order of the terminations.", "The slab is bare and stoichiometric. A learned potential (PET-OMat) chose its cut and starting positions, from which r²SCAN relaxed it, with its middle held. A reconstruction may have been missed, and no other thickness was tried.", "The remaining notes are on the crystal's structure and ground state.", "Nd is calculated as trivalent, with its 4f electrons held in the core, so their moment and levels are left out. Its PAW file is pslibrary's, regenerated with an added f projector that was set by agreement with VASP."], "caution": "The crystal's structure or ground state is in some doubt; see the notes after the results.", "values": {"mean_surface_energy_J_per_m2": 1.66, "work_function_eV": [2.64, 4.68], "mean_tensile_surface_stress_averaged_over_directions_N_per_m": 0.4, "outer_atoms_move_out_from_slab_middle_A": [{"Nd": -0.22}, {"Si": -0.21}]}, "structure": {"cell": {"a": 4.223, "c": 9.918}, "sites": [["Nd", "2a", 0, 0, 0], ["Pd", "4d", 0, 0.5, 0.25], ["Si", "4e", 0, 0, 0.38]], "relaxed_in": "r²SCAN", "starting_structure": "a calculated one from the Materials Project", "slab": {"atoms": 15, "thickness_A": 14.9, "surface_cell": {"a": 4.22, "b": 4.22, "gamma": 90.0}}}, "ground_state": {"method": "r²SCAN", "program": "our DFT code", "energy_above_hull_meV_per_atom": 0, "magnetic_order_without_4f_moments": "none"}, "notes_on_the_results": {"notes": ["Another cut of this face gives 1.69 J/m².", "The remaining notes are on the crystal's structure and ground state.", "Learned potentials relaxed some other structures of this formula and put them higher, and DFT didn't calculate them, so one may still be lower."]}, "run_times": {"this_property": ["The learned potential PET-OMat, first guess at the structure, which DFT may not use (5 atoms): 8 s on 4 vCPUs (Intel Xeon).", "The learned potential PET-OMat, screening and relaxations of candidate slabs, 3 runs (at most 112 atoms): from 22 s (1 face) to 1.9 min (13 faces) on 16 vCPUs (AMD EPYC), summing to 2.8 min.", "Our DFT code, r²SCAN relaxation in a fixed cell, 5 runs (cell with vacuum): from 17 s (15 atoms, 81 k-points, 4 steps) to 57 s (40 atoms, 35 k-points, 5 steps) on 16 vCPUs (AMD EPYC), summing to 3.5 min.", "Our DFT code, r²SCAN single point, 6 runs: from 31 s (10 atoms, 1,190 k-points) to 77 s (40 atoms, 70 k-points, cell with vacuum) on 16 vCPUs (AMD EPYC), summing to 4.8 min.", "Our DFT code, r²SCAN single point, 4 runs: from 35 s (5 atoms, 2,366 k-points) to 57 s (5 atoms, 2,275 k-points) on 4 vCPUs (AMD EPYC), summing to 3.1 min.", "Together these used 3.2 vCPU-hours.", "These runs were for 5 cuts of its faces together."]}}